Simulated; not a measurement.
{"film": "amorphous In–Ga–Zn oxide (In:Ga:Zn = 2:1:1)", "defect": "a proton", "series": "Protons in whole cells of amorphous In–Ga–Zn oxides, from film to film", "method": "Plane-wave PAW DFT in our DFT code, at the one k-point (¼, ¼, ¼) and at the film's own fixed lattice. r²SCAN found the structures, with the middle of a smooth cutoff at 330 eV in the searches and then at 540 eV. HSE06, DD-PBE0 and HISS are single points at those structures, at 510 eV. DD-PBE0 has 1/ε∞ = 0.267 of exact exchange, by the film's calculated ε∞, and HISS is a double range-separated hybrid. An even number of electrons was relaxed without spin, and then tested for a lower magnetic state in r²SCAN, but not in the hybrids. \"HSE06, relaxed\" has each structure converged again in HSE06. The search alone was at the k-point (½, ½, ½). A site is named by the metals about its O in the perfect film. The proton was relaxed from three starts on every O, and from more on the lower ones, with no anneal of the film. The hydride was relaxed in holes throughout the cell, and again about the lowest. A minimum or a hop wasn't kept if its atoms that move over 0.5 Å are 20 or more, and form a chain across the cell, and so join their own images. A glass can relax for good when it's disturbed. So at low or limiting minima the defect was undone and the film relaxed, and any gain of over 0.05 eV was added back there, and at each minimum that is nearer to that film than to the first. That test can miss a gain, so a low site may still owe some of its depth to one. It can also find a gain that a form hadn't taken, which puts that form too high. At −1, H was also searched throughout the cell as a hydroxyl beside two electrons that metals trap, mostly by drawing two metals together as the O between them made way. That search was at (¼, ¼, ¼), and passed over any form whose undoing left the glass itself lower. Each such form has its own correction for images. It had no hops, so how fast it arises is unknown. The table's energies are r²SCAN single points at 540 eV on the search's structures. An O's lowest minimum may also be one that the search for hops came upon, and the low sites were searched hardest. The cell's lowest were relaxed again at 540 eV. A linear fit of ours, of the hybrids' energies to interatomic distances, then picked any further minima of charge +1 that a hybrid might put under the lowest, and up to three of those were converged too. One was passed over if it lay in another relaxed film, or if its own or a neighbour's undoing showed a gain in r²SCAN, or by that fit one of over half its depth in a hybrid. No value is the fit's. A formation energy has the Fermi level at the same method's conduction edge, with the atoms at rest, counts O from ½O₂ and H from ½H₂, and has Kumagai and Oba's correction for a charge's images, as the mean over the cell's converged structures at that charge. The level is the Fermi level at which the lowest forms that were found at the two charges tie, wherever they lie in the cell. It's counted from that edge, so one in the gap is negative. Lengths, charges and harmonic wavenumbers are r²SCAN's. In, Ga and Zn count as bonded to O within 2.65, 2.35 and 2.5 Å, and to H within 2.45, 2.2 and 2.25. A bond to O is broken or made if it passes that by 0.15 Å on both sides.", "film's_making": "The film is modelled by 8 cubic, periodic and stoichiometric cells of 171 atoms, with no surface and no hydrogen of their own. A learned potential cooled each from a melt, at 10 K/ps from 1,900 to 700 K, at no pressure. r²SCAN relaxed the cells to zero pressure, though a cube keeps a shear stress of about 1 GPa, and aged them: it put a vacancy (neutral, and +2) or a proton at each O, or a hydride beside each metal atom, relaxed, undid that and relaxed again, and kept any form that was over 0.04 eV lower with no O–O or metal–metal bond. A wider search can still find lower ones. A sputtered or ALD film isn't made so, and its structure may differ.", "known_errors": "In six cells of different compositions, r²SCAN's search for the proton went on with more starts at every O and about 70% more hops, which lowered the lowest site in one, by 0.06 eV. An anneal by a learned potential, of 32 ps at up to 900 K, then led to a deeper site in two, by 0.12 and 0.18 eV (9 and 15% of the long-range barrier), or in all six, by up to 0.5, if changes that span the cell count. None of those cells was of lowered density. Some of a site's depth in a hybrid may be a gain of the film's that r²SCAN lacks. The remaining tests were of defects at single sites in such films. Forms in five compositions were relaxed again in cells eight times as large, in r²SCAN at the lower cutoff and with no new search. Some bare vacancies then gave their electrons to the band, and fell by 0.4 to 1.5 eV (30% of r²SCAN's gap or more), so the small cell can hold forms that a film wouldn't. They were all three neutral ones whose filled level lay within 0.3 eV of the conduction edge, three of 13 from there to 0.7, and seven of nine at +1 within 0.6, but none of 13 deeper forms. With electrons kept at the defect, 39 levels moved by 0.05 eV (root mean square; 4% of that gap), and 81 formation energies by 0.06, but 20 others, in which more than five atoms move over 0.5 Å, by 0.18 (15%). At the same structures, 16 r²SCAN levels differed in VASP by 0.04 eV, and 40 formation energies by 0.07 (root mean squares; 3 and 5% of the gap). From each method's conduction edge, 29 levels lay on average 0.57 eV higher in r²SCAN than in the RPA with G₀W₀'s edge, and 0.40 higher in HSE06 (19 and 14% of G₀W₀'s gap). DD-PBE0's and HISS's differed from the RPA's by 2 and 5% of it (root mean squares), though their gaps are 17% wider. Those tests were made before the hydroxyl was searched at −1. With about twice the starts its energy stayed within 0.05 eV at 17 of 24 sites, fell at six, by up to 0.3 eV (about 25% of r²SCAN's gap), and rose at one, by 0.4. A site then also starts from the whole cell's other minima, which lowered about one in eight, by a median of 0.3 eV and up to 1.2. Others may be missed by as much. In cells eight times as large, 20 forms with two electrons trapped beside one H were relaxed again too. Five of the nine whose filled level lay over r²SCAN's conduction edge or within 0.3 eV of it gave them to the band, but none of 11 deeper ones. With their electrons kept, their levels moved by 0.05 eV (root mean square; 3% of r²SCAN's gap). With the hydroxyl, 13 r²SCAN levels differed in VASP by 0.02 eV (2% of the gap), and 11 lay on average 0.57 eV over the RPA's, HSE06's 0.36 over, DD-PBE0's 0.04 under and HISS's 0.06 over (19, 12, 1 and 2% of G₀W₀'s gap). The correction for images puts its whole charge at the H, which by a model of two point charges lowers its level by about 0.02 eV.", "lab_check": "We found no measured thermodynamic level or formation energy of this defect in an amorphous film, so those and their trends with composition are unchecked. r²SCAN and HSE06 make H a shallow donor in crystalline ZnO, In₂O₃ and β-Ga₂O₃, as H or muonium is observed to be, while DD-PBE0 and HISS put its (+1/−1) level 0.3 eV under β-Ga₂O₃'s conduction edge. In dense amorphous InGaZnO₄ each method makes the lowest H⁺ stabler than the lowest H⁻ up to the conduction edge, in all eight cells, and in HSE06 no neutral atom was stable at any of 58 sites, as measured carriers and muons imply. A hydroxyl beside two trapped electrons, which was searched after that check, is stabler than the cell's lowest H⁺ at the edge in one of them in DD-PBE0 and HISS, and in none in r²SCAN or HSE06. With no bar set, H⁻'s filled level there (at the 50 or so sites where it stood out from the valence band) was on average 27% shallower in HSE06 than a measured state that grows with H but may be OH's, and 3 to 6% deeper in HISS and DD-PBE0. Five of hydrogen's harmonic wavenumbers in crystalline ZnO and In₂O₃ were 5.3% from measured ones in r²SCAN (root mean square, with the stretches' anharmonicity taken out), which just misses our bar of 5%. HSE06's gap of amorphous InGaZnO₄ is 21% under measured ones, and DD-PBE0's and HISS's are 8 to 9% over.", "cell": {"name": "cell 4", "atoms": "In36 Ga18 Zn18 O99", "side_Å": 13.0, "film's_density_g/cm³": 6.1, "defects_per_cm³": "5e+20"}, "table_in_r²SCAN": {"columns": "the O and its metals; and at its lowest minimum, H's distances to that O and to the next in Å, the furthest move of an atom of the film in Å, and the energy. Energies are in eV, over the table's lowest.", "rows": ["72 In3Ga 0.993 1.64 0.6 1.26", "73 InGa2Zn 1.032 1.58 0.8 1.31", "74 In2GaZn 0.989 1.75 0.9 1.94", "75 In3 0.998 1.84 0.5 0.38", "76 GaZn3 1.005 1.66 1.1 0.12", "77 In2Zn2 0.982 1.82 1.5 0.19", "78 In2Zn2 0.998 1.60 0.7 0.73", "79 In2Ga 0.977 2.08 0.4 1.02", "80 In2Ga 0.993 1.97 0.3 0.77", "81 In3 0.986 2.18 0.9 1.08", "82 InZn4 0.993 1.77 0.7 0.94", "83 In2Ga 0.970 2.44 1.2 0.39", "84 In2Zn2 0.972 2.34 1.3 0.76", "85 In2Ga 0.983 1.94 1.4 0.02", "86 In4 0.985 1.94 0.5 0.63", "87 In3 0.982 1.87 0.2 0.60", "88 InGa2 0.973 1.96 0.8 1.23", "89 InGaZn2 1.029 1.57 0.6 0.95", "90 In4 0.998 1.72 2.3 0.00", "91 In2GaZn 0.971 2.27 0.4 1.52", "92 In2Ga2Zn 1.032 1.50 0.9 0.94", "93 InGaZn 0.970 2.32 0.7 0.90", "94 In2Ga2 1.005 1.68 0.9 1.30", "95 In2GaZn 1.000 1.66 0.7 0.95", "96 In2Zn 0.999 1.69 0.5 0.39", "97 In2GaZn 1.053 1.35 0.3 0.82", "98 In3Zn 0.974 2.20 0.6 0.81", "99 InGaZn2 0.970 2.02 0.7 0.67", "100 InGa2Zn 1.032 1.56 1.4 1.45", "101 In2Ga 0.987 1.92 0.6 0.53", "102 InGa2 0.973 2.28 0.4 1.01", "103 In2Zn2 0.986 2.02 0.8 1.13", "104 In4 1.031 1.54 0.6 1.40", "105 In2GaZn 0.972 2.03 0.6 0.69", "106 In2Zn 0.985 1.83 0.2 0.13", "107 In3Ga 0.987 1.84 1.1 0.10", "108 In2Ga 0.977 2.01 0.5 1.00", "109 InGaZn2 1.025 1.57 0.8 0.88", "110 Ga2Zn 0.976 2.38 0.7 0.84", "111 In2Ga 0.973 2.47 0.4 0.78", "112 Ga2Zn2 0.994 1.71 0.8 1.37", "113 In2Zn2 0.979 2.29 0.7 0.54", "114 In3Zn 0.975 2.34 0.6 1.02", "115 In2Zn2 1.001 1.71 0.9 0.18", "116 InGa2 1.012 1.59 0.8 0.88", "117 In2Ga 0.979 2.01 0.6 0.76", "118 In3Ga 0.973 2.00 2.1 0.31", "119 InGa2 1.007 1.58 0.7 0.48", "120 In2Zn2 0.967 2.32 1.1 0.74", "121 In2Ga 0.981 1.92 1.0 0.66", "122 In2Zn 0.982 1.78 0.3 0.52", "123 InGaZn 0.979 2.14 0.3 0.51", "124 In3Ga 0.974 2.37 0.7 0.79", "125 In3 1.027 1.57 0.9 0.43", "126 In2Zn2 0.971 2.36 1.6 0.63", "127 In3 0.975 2.42 0.3 0.26", "128 In2Zn 0.978 1.84 0.3 0.37", "129 In4 0.968 2.32 1.3 0.63", "130 In2GaZn 1.040 1.49 0.6 0.55", "131 In3 0.967 2.67 2.1 0.12", "132 InGaZn2 1.014 1.49 0.7 0.94", "133 In2Zn 0.969 2.49 0.2 0.66", "134 In2GaZn 1.016 1.55 0.8 0.89", "135 In3Zn 0.976 1.98 0.5 1.12", "136 InGa2 1.020 1.51 1.0 0.81", "137 InGaZn 1.001 1.62 0.3 0.58", "138 In3Zn 0.985 1.73 0.8 0.22", "139 InGa3 1.009 1.56 0.4 1.09", "140 InGaZn 0.991 1.91 0.4 0.33", "141 In2Zn 0.983 1.93 1.1 0.25", "142 In2GaZn 0.970 2.08 1.2 0.82", "143 In3Ga 1.014 1.52 0.3 0.92", "144 In2GaZn 0.973 2.32 0.6 1.11", "145 InGa2 0.967 2.11 0.3 1.31", "146 In2GaZn 1.010 1.62 0.4 0.91", "147 InGaZn2 1.069 1.43 0.9 0.93", "148 In3Ga 1.043 1.53 0.4 1.00", "149 In2Ga2 1.013 1.55 0.5 1.47", "150 GaZn3 0.977 2.08 1.1 1.31", "151 Ga2Zn 0.974 2.07 0.4 1.19", "152 In2Ga 1.025 1.60 0.5 0.61", "153 In4 1.030 1.52 0.8 1.25", "154 In3Ga 0.979 1.79 0.9 1.24", "155 InGa2Zn 0.976 2.23 0.6 1.49", "156 In2Ga 0.978 2.39 0.3 0.86", "157 In2Zn2 0.993 1.77 0.6 0.71", "158 In3Ga 0.979 1.94 0.5 0.99", "159 In4 0.989 1.80 0.5 0.58", "160 In3 0.971 2.35 0.9 0.84", "161 In2Ga2 0.989 1.97 0.5 1.13", "162 In2Ga 0.975 2.13 0.3 0.53", "163 In2Zn 0.986 1.85 0.9 0.05", "164 In2Ga 1.001 1.64 0.6 0.53", "165 In3Zn 0.982 1.87 1.2 0.88", "166 In2Zn2 0.973 2.17 1.0 0.85", "167 In4 1.047 1.43 0.5 0.97", "168 In2Zn2 0.986 1.83 1.0 0.58", "169 Ga2Zn 0.981 2.19 0.7 1.05", "170 In2GaZn 1.008 1.62 0.4 1.43"], "mean_eV": 0.8, "standard_deviation_eV": 0.39, "mean_by_metals_eV": {"In2Zn": "0.34 at 7 sites", "In3": "0.53 at 7 sites", "InGaZn": "0.58 at 4 sites", "In2Zn2": "0.64 at 11 sites", "In2Ga": "0.65 at 13 sites", "In4": "0.78 at 7 sites", "In3Zn": "0.81 at 5 sites", "In3Ga": "0.83 at 8 sites", "InGaZn2": "0.87 at 5 sites", "InGa2": "0.95 at 6 sites", "Ga2Zn": "1.03 at 3 sites", "In2GaZn": "1.06 at 11 sites", "In2Ga2": "1.30 at 3 sites", "InGa2Zn": "1.42 at 3 sites"}}, "cell's_gap_eV": {"r²SCAN": 1.24, "HSE06": 2.34, "DD-PBE0": 3.2, "HISS": 3.27, "HSE06, relaxed": 2.38}, "lowest_at_charge_+1": [{"site": "O 90 (In4)", "its_metals_in_the_perfect_film_(and_how_many_O_each_has)": "In at 2.10 Å (6 O), In at 2.23 Å (6 O), In at 2.26 Å (6 O), In at 2.28 Å (6 O)", "hydrogen_is": "a hydroxyl", "hydrogen": [{"nearest_O_Å": 0.997, "next_O_Å": 1.73, "between_those_O_Å": 2.68, "nearest_O's_metals": "In at 2.20 Å (6 O), In at 2.29 Å (6 O), In at 2.34 Å (6 O)", "Bader_charge_e": 0.62}], "H's_wavenumbers_cm⁻¹": [3109, 1092, 1012], "film's_change": {"furthest_move": "In by 2.27 Å", "move_over_0.5_Å": "2 In, 3 O and 3 Zn", "bonds_broken": "4 In–O, 1 Ga–O and 3 Zn–O", "bonds_made": "5 In–O and 2 Zn–O"}, "atoms_within_3.5_Å_xyz": "H 0.00 0.00 0.00; O -0.32 -0.83 0.45; O 0.27 1.68 -0.30; In -1.73 0.04 1.89; O 0.34 0.46 2.65; O 0.89 -1.26 -2.26; In 1.40 -1.33 1.96; In -0.04 -2.64 -0.92; In 0.12 2.52 1.74; O -1.95 2.21 1.47; In -0.99 2.44 -1.99; In -2.98 -0.64 -1.35; O -1.69 -2.05 -2.08; O 1.55 -2.99 0.40; In 2.01 2.58 -0.88; O -3.41 -0.07 0.59; Ga 2.38 -0.30 -2.51", "formation_energy_eV": {"r²SCAN": -1.35, "HSE06": -1.19, "DD-PBE0": -0.83, "HISS": -0.91, "HSE06, relaxed": -1.15}}, {"site": "O 85 (In2Ga)", "its_metals_in_the_perfect_film_(and_how_many_O_each_has)": "Ga at 1.96 Å (5 O), In at 2.11 Å (5 O), In at 2.11 Å (6 O)", "hydrogen_is": "a hydroxyl", "hydrogen": [{"nearest_O_Å": 0.983, "next_O_Å": 1.94, "between_those_O_Å": 2.9, "nearest_O's_metals": "In at 2.11 Å (5 O), In at 2.43 Å (6 O)", "Bader_charge_e": 0.6}], "H's_wavenumbers_cm⁻¹": [3408, 1077, 785], "film's_change": {"furthest_move": "O by 1.38 Å", "move_over_0.5_Å": "2 O", "bonds_broken": "1 In–O and 1 Ga–O", "bonds_made": "1 In–O"}, "atoms_within_3.5_Å_xyz": "H 0.00 0.00 0.00; O 0.11 0.27 -0.94; O -0.58 -0.85 1.64; In -1.82 0.14 -1.79; O 2.59 -0.64 0.46; In 1.35 -1.69 1.84; In 2.22 -0.71 -1.65; O -2.81 1.52 -0.43; Zn -1.22 0.41 2.97; O 1.18 -2.66 -1.48; Ga -1.85 2.77 0.53; O -1.33 2.28 2.20", "formation_energy_eV": {"r²SCAN": -1.33, "HSE06": -1.17, "DD-PBE0": -0.81, "HISS": -0.89, "HSE06, relaxed": -1.12}}, {"site": "O 76 (GaZn3)", "its_metals_in_the_perfect_film_(and_how_many_O_each_has)": "Ga at 1.88 Å (4 O), Zn at 1.94 Å (4 O), Zn at 2.14 Å (4 O), Zn at 2.20 Å (4 O)", "hydrogen_is": "a hydroxyl", "hydrogen": [{"nearest_O_Å": 0.989, "next_O_Å": 1.73, "between_those_O_Å": 2.61, "nearest_O's_metals": "Ga at 1.87 Å (4 O), Zn at 1.89 Å (4 O)", "Bader_charge_e": 0.64}], "H's_wavenumbers_cm⁻¹": [3258, 999, 777], "film's_change": {"furthest_move": "O by 0.96 Å", "move_over_0.5_Å": "1 O and 2 Zn", "bonds_broken": "2 Zn–O", "bonds_made": "1 Zn–O"}, "atoms_within_3.5_Å_xyz": "H 0.00 0.00 0.00; O -0.31 -0.58 -0.73; O 1.23 0.30 1.18; Zn 0.47 -2.25 -0.32; Ga -1.86 -0.31 -1.75; Zn 2.57 0.71 -0.12; O -2.98 0.54 -0.56; O -1.37 2.21 1.67; In 0.48 1.70 2.62; O 2.09 -2.51 0.87; O 3.11 -0.72 -1.42", "formation_energy_eV": {"r²SCAN": -1.22, "HSE06": -1.17, "DD-PBE0": -0.83, "HISS": -0.96, "HSE06, relaxed": -1.12}}], "lowest_H⁻_at_charge_−1,_from_159_starts": [{"hydrogen_is": "H on metal", "hydrogen": [{"nearest_O_Å": 2.515, "its_metals": "In at 1.74 Å (4 O)", "Bader_charge_e": -0.38}], "H's_wavenumbers_cm⁻¹": [1704, 644, 480], "film's_change": {"furthest_move": "O by 0.58 Å", "move_over_0.5_Å": "1 O", "bonds_broken": "1 In–O", "bonds_made": "1 Zn–O"}, "atoms_within_3.5_Å_xyz": "H 0.00 0.00 0.00; In -1.17 1.28 -0.22; Ga 0.70 -1.44 -1.88; O 1.83 -1.66 -0.46; O -0.80 -0.59 -2.62; O -0.26 0.23 2.89; O -2.83 -0.03 -0.77; O 0.08 2.85 0.74; O 1.73 0.13 -2.45; In 3.00 0.14 -0.69; O -0.68 -2.74 -1.26; O -0.83 2.48 -2.01; In 1.70 -0.55 2.85; O 3.03 0.42 1.48; Ga -2.31 -1.60 -2.04", "formation_energy_eV": {"r²SCAN": 0.77, "HSE06": 0.63, "DD-PBE0": 0.25, "HISS": 0.22, "HSE06, relaxed": 0.59}}, {"hydrogen_is": "H on metal", "hydrogen": [{"nearest_O_Å": 2.607, "its_metals": "Zn at 1.67 Å (3 O), In at 1.94 Å (5 O)", "Bader_charge_e": -0.45}], "H's_wavenumbers_cm⁻¹": [1514, 926, 647], "film's_change": {"furthest_move": "O by 1.80 Å", "move_over_0.5_Å": "2 O", "bonds_broken": "1 In–O and 2 Zn–O", "bonds_made": "1 Ga–O and 1 Zn–O"}, "atoms_within_3.5_Å_xyz": "H 0.00 0.00 0.00; Zn -0.62 -1.44 0.56; In 1.71 0.92 0.13; O 2.27 -0.85 -0.95; Ga -1.59 2.06 0.49; O -1.56 1.75 -1.34; O -2.27 0.60 1.33; O 0.49 -2.74 -0.53; O 0.05 2.66 1.02; O -0.65 -1.54 2.47; O 1.96 0.94 2.16; O 1.49 2.47 -1.29; O -1.01 -1.01 -2.83; O -2.46 -2.08 -0.05; In 0.98 -1.73 -2.55; Ga -2.43 -1.66 -1.85", "formation_energy_eV": {"r²SCAN": 0.82, "HSE06": 0.76, "DD-PBE0": 0.39, "HISS": 0.47, "HSE06, relaxed": 0.74}}], "level_(+1/−1)_with_H⁻_alone_at_−1,_from_the_conduction_edge_eV": {"r²SCAN": 1.06, "HSE06": 0.91, "DD-PBE0": 0.54, "HISS": 0.59, "HSE06, relaxed": 0.87}, "methods_agree_on_its_sign": true, "lowest_hydroxyls_beside_two_trapped_electrons_at_charge_−1,_from_405_starts": [{"hydrogen_is": "a hydroxyl", "hydrogen": [{"nearest_O_Å": 0.996, "next_O_Å": 1.66, "between_those_O_Å": 2.64, "nearest_O's_metals": "In at 2.13 Å (5 O), Zn at 2.18 Å (4 O), In at 2.27 Å (6 O)", "Bader_charge_e": 0.62}], "trapped_electrons": {"of_the_highest_filled_level": "In with 3 O has 17% (and gains 0.74 e), Zn with 4 O has 15% (and gains 0.35 e)", "closest_of_those_metals": "In–Zn at 2.69 Å, against 3.55 in the perfect film"}, "H's_wavenumbers_cm⁻¹": [3048, 1154, 840], "film's_change": {"furthest_move": "O by 2.12 Å", "move_over_0.5_Å": "3 O, 1 Ga and 2 Zn", "bonds_broken": "2 In–O and 2 Zn–O", "bonds_made": "1 In–O and 2 Zn–O"}, "atoms_within_3.5_Å_xyz": "H 0.00 0.00 0.00; O 0.73 0.66 -0.14; O -1.00 -1.25 0.44; Zn 2.12 0.14 1.47; In 1.11 -2.11 -1.00; O 1.77 -1.72 0.93; In 0.19 2.65 0.40; O -1.32 1.69 1.63; In -2.58 0.09 0.78; Zn 0.05 -2.03 1.96; O -0.44 -1.78 -2.30; In 2.41 1.05 -1.61; O 0.70 1.28 -2.86; Ga -0.19 -0.24 -3.31; O 2.58 -1.05 -2.05", "formation_energy_eV": {"r²SCAN": 0.38, "HSE06": 0.08, "DD-PBE0": -0.29, "HISS": -0.25, "HSE06, relaxed": -0.06}, "notes": ["Converging it again in HSE06 moved an atom by 0.8 Å, to another structure, whose energy is the one given.", "The film doesn't go back once this form is undone, but in r²SCAN stays 1.58 eV over where it began, which could hide a gain of its own."]}, {"hydrogen_is": "a hydroxyl", "hydrogen": [{"nearest_O_Å": 0.975, "next_O_Å": 2.33, "between_those_O_Å": 3.21, "nearest_O's_metals": "In at 2.25 Å (5 O), In at 2.29 Å (4 O), In at 2.51 Å (5 O)", "Bader_charge_e": 0.59}], "trapped_electrons": {"of_the_highest_filled_level": "In with 4 O has 19% (and gains 0.56 e), In with 4 O has 17% (and gains 0.51 e)", "closest_of_those_metals": "In–In at 2.81 Å, against 3.37 in the perfect film"}, "H's_wavenumbers_cm⁻¹": [3603, 897, 720], "film's_change": {"furthest_move": "O by 2.05 Å", "move_over_0.5_Å": "2 O", "bonds_broken": "2 In–O", "bonds_made": "1 In–O and 2 Zn–O"}, "atoms_within_3.5_Å_xyz": "H 0.00 0.00 0.00; O 0.89 0.38 0.07; O -1.87 -0.48 -1.31; In 1.67 0.67 -2.01; In 2.36 -1.12 0.99; O 1.26 -2.53 -0.40; O -0.84 2.44 1.22; In 1.05 2.03 1.96; O 0.25 2.35 -1.99; O -2.79 0.29 1.40; Ga -3.15 0.71 -0.39; In -1.34 0.88 -2.84; O 1.08 -2.13 2.23", "formation_energy_eV": {"r²SCAN": 0.42, "HSE06": 0.21, "DD-PBE0": -0.16, "HISS": -0.05, "HSE06, relaxed": 0.14}}, {"hydrogen_is": "a hydroxyl", "hydrogen": [{"nearest_O_Å": 0.973, "next_O_Å": 2.11, "between_those_O_Å": 3.0, "nearest_O's_metals": "Ga at 2.12 Å (5 O), In at 2.20 Å (5 O), In at 2.49 Å (6 O)", "Bader_charge_e": 0.58}], "trapped_electrons": {"of_the_highest_filled_level": "In with 4 O has 29% (and gains 0.87 e), Ga with 5 O has 11% (and gains 0.23 e)", "closest_of_those_metals": "In–Ga at 2.85 Å, against 3.52 in the perfect film"}, "H's_wavenumbers_cm⁻¹": [3599, 918, 664], "film's_change": {"furthest_move": "O by 1.98 Å", "move_over_0.5_Å": "2 O and 2 In", "bonds_broken": "5 In–O and 1 Zn–O", "bonds_made": "2 In–O and 1 Zn–O"}, "atoms_within_3.5_Å_xyz": "H 0.00 0.00 0.00; O 0.11 0.25 -0.93; O -0.57 0.44 1.98; In -1.61 1.60 -1.14; In 1.42 -0.19 2.21; Ga 0.44 -1.16 -2.48; O 0.11 -2.39 1.50; O 2.61 0.90 0.75; In 2.42 1.09 -1.37; O -0.35 2.99 -0.09; In -1.56 -1.42 2.37; O -2.45 -2.10 0.67; O -0.98 -2.47 -2.03; O 2.69 -1.71 1.30; In -0.95 -3.35 -0.13", "formation_energy_eV": {"r²SCAN": 0.55, "HSE06": 0.33, "DD-PBE0": -0.02, "HISS": 0.06, "HSE06, relaxed": 0.27}, "notes": ["The film doesn't go back once this form is undone, but in r²SCAN stays 0.78 eV over where it began, which could hide a gain of its own."]}], "that_level_with_the_lower_of_H⁻_and_a_hydroxyl_beside_two_trapped_electrons_eV": {"r²SCAN": 0.87, "HSE06": 0.64, "DD-PBE0": 0.27, "HISS": 0.35, "HSE06, relaxed": 0.55}, "methods_agree_on_that_one's_sign": true, "notes": ["The defect was undone at 66 minima of charge +1, and the film gained under 0.05 eV at each."], "run_times": ["rough r²SCAN relaxations of a search, in our DFT code, 39 runs (171 to 172 atoms): 43 to 620 s each on 8 vCPUs (AMD EPYC, Intel Xeon).", "rough r²SCAN relaxations of a search, in our DFT code, 31 runs (172 atoms): 15 to 60 s each on one H200.", "rough r²SCAN relaxations of a search, in our DFT code, 9 runs (172 atoms): 31 to 41 s each on one H100.", "r²SCAN single points at the search's sites, with the search for lower states, in our DFT code, 5 runs (172 atoms): 31 to 106 s each on one H200.", "r²SCAN relaxation and single point, in our DFT code, 10 runs (171 to 172 atoms): 14 to 21 s each on one H200.", "single points in HSE06, DD-PBE0, HISS, with the search for lower states, in our DFT code, 22 runs (171 to 172 atoms): 38 to 62 s each on one H200.", "HSE06 relaxation and single point, in our DFT code, 10 runs (171 to 172 atoms): 22 to 30 s each on one H200.", "single points in r²SCAN, HSE06, DD-PBE0, HISS, with the search for lower states, in our DFT code (171 atoms): 123 s on one H200.", "single points in HSE06, with the search for lower states, in our DFT code (171 atoms): 37 s on one H200.", "the whole cell's rough r²SCAN force constants, by finite differences, in our DFT code, 19 runs (172 atoms): 130 to 260 s each on one H200.", "r²SCAN saddle search and single point, in our DFT code, 12 runs (172 atoms): 13 to 21 s each on one H200.", "HSE06 saddle search and single point, in our DFT code, 12 runs (172 atoms): 29 to 45 s each on one H200.", "the molecule H₂ in each method, in our DFT code (2 atoms): 179 s on 8 vCPUs (AMD EPYC).", "r²SCAN saddle search and single point, in our DFT code, 2 runs (172 atoms): 245 to 247 s each on 8 vCPUs (AMD EPYC).", "single points in HSE06, DD-PBE0, HISS, with the search for lower states, in our DFT code, 5 runs (172 atoms): 44 to 54 s each on one H100.", "HSE06 saddle search and single point, in our DFT code, 2 runs (172 atoms): 42 to 99 s each on one H100.", "the whole cell's rough r²SCAN force constants, by finite differences, in our DFT code, 2 runs (172 atoms): 141 to 205 s each on one H100.", "r²SCAN force constants by finite differences, in our DFT code, 9 runs (172 atoms): 12 to 22 s each on one H200.", "rough r²SCAN relaxations of a search, in our DFT code, 107 runs (171 to 172 atoms): 188 to 3,766 s each on 4 vCPUs (AMD EPYC, Intel Xeon).", "r²SCAN relaxation and single point, in our DFT code, 6 runs (171 to 172 atoms): 169 to 705 s each on 8 vCPUs (AMD EPYC, Intel Xeon).", "HSE06 relaxation and single point, in our DFT code, 3 runs (172 atoms): 36 to 39 s each on one H100.", "r²SCAN force constants by finite differences, in our DFT code, 3 runs (172 atoms): 360 to 401 s each on 8 vCPUs (AMD EPYC)."]}